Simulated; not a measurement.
{"formula": "Lu4NiGa12", "space_group": "Im-3m", "property": "electric field gradients and quadrupole couplings", "method": {"name": "r²SCAN", "program": "dft", "known_error": "In our tests on 74 crystals, 83 quadrupole couplings of various elements lay typically 10% from the measured ones, and within 25% four times in five, though small ones can be far off."}, "notes": ["Spin–orbit coupling is left out, which can move the gradients at and beside Lu. In our tests it moved some heavy elements' by next to nothing, and Bi's in Bi₂Se₃ by over half."], "caution": "Some of these results are doubtful; see the notes after them.", "values": {"sites": null}, "structure": {"cell": {"a": 8.391}, "sites": [["Lu", "8c", 0.25, 0.25, 0.25], ["Ni", "2a", 0, 0, 0], ["Ga", "12d", 0.25, 0, 0.5], ["Ga", "12e", 0.2872, 0, 0]], "relaxed_in": "r²SCAN", "starting_structure": "a calculated one from the Materials Project"}, "ground_state": {"method": "r²SCAN", "program": "dft", "energy_above_hull_meV_per_atom": 0, "magnetic_order": "none"}, "notes_on_the_results": {"notes": ["The gradients are for atoms at rest. Vzz is the tensor's principal value of largest size, in 10²¹ V/m², and η its asymmetry. C_Q is the size of eQVzz/h, for ⁶⁹Ga, which has spin 3/2 and Q = +171 mb (Stone, IAEA, INDC(NDS)-0833, 2021). A site's number counts its element's sites in the structure's order. None is given as a value, since a gradient at Ga didn't settle.", "At Ga1, Vzz = +6.43 along ⟨100⟩ and η = 0, so ⁶⁹Ga has C_Q = 26.6 MHz and its NQR line at 13.3 MHz.", "The gradient at Ga2 didn't settle, since its Vzz of about +0.12 changes by 0.22 on a coarser mesh of k-points.", "By Löwdin's projections, Ga1's p orbital along the axis of Vzz holds 0.58 electrons, and the two across it 0.74 each on average. These counts move charge from anions to cations, so they compare only between sites with like neighbours, and to about 0.03 electron. In our tests an imbalance of under 0.2 electron followed the gradient poorly.", "Vzz at other sites: Lu +9.06, Ni 0 by symmetry.", "At another element's site that isn't called unsure, a coarser mesh of k-points may change the gradient by up to a quarter, or by 0.04 × 10²¹ V/m² where it is small."]}, "run_times": {"this_property": ["r²SCAN single point with electric field gradients (17 atoms, 9×9×9 k-mesh): 17 s on 16 vCPUs (AMD EPYC).", "r²SCAN single point with electric field gradients (17 atoms, 7×7×7 k-mesh): 32 s on 4 vCPUs (AMD EPYC).", "r²SCAN single point (17 atoms, 7×7×7 k-mesh): 43 s on 4 vCPUs (AMD EPYC).", "Together these used 9.5 vCPU-minutes."]}}